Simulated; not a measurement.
{"formula": "Hf3Si2", "space_group": "P4/mbm", "property": "plasma frequency and Fermi velocity", "method": {"name": "r²SCAN", "program": "The DFT code and BoltzTraP2 26.3.1", "known_error": "In our tests on 28 metals, its plasma frequencies missed the measured ones by 13% in the median and were mostly too high, most of all in the magnets Fe and FeSn, at 1.7 and 2.6 times the measured."}, "notes": ["BoltzTraP2 interpolated the bands from 125 irreducible k-points. The sums over the Fermi surface are at 300 K, without spin–orbit coupling. The plasma frequency is Drude's, unscreened. All electrons are taken to have one mean free path λ, which isn't calculated. Correlations that make electrons heavier are left out."], "structure": {"cell": {"a": 7.001, "c": 3.659}, "sites": [["Hf", "2a", 0, 0, 0], ["Hf", "4h", 0.1731, 0.6731, 0.5], ["Si", "4g", 0.3765, 0.8765, 0]], "relaxed_in": "r²SCAN", "starting_structure": "a calculated one from the Materials Project"}, "values": {"plasma_frequency_eV": 3.55, "rms_fermi_velocity_1e5_m_per_s": 3.65, "resistivity_times_mean_free_path_1e-16_ohm_m2": 14.9, "lowest_plasma_frequency_eV": 3.28, "highest_plasma_frequency_eV": 4.04, "resistivity_times_mean_free_path_along_best_axis_1e-16_ohm_m2": 11.4, "resistivity_times_mean_free_path_along_worst_axis_1e-16_ohm_m2": 17.5}, "ground_state": {"method": "r²SCAN", "program": "dft", "energy_above_hull_meV_per_atom": 0, "magnetic_order": "none"}, "notes_on_the_results": {"notes": ["The plasma frequency is 3.28 eV in the ab plane and 4.04 along c, with a root mean square of 3.55.", "The resistivity times λ is 17.5 × 10⁻¹⁶ Ω m² in the ab plane and 11.4 along c, with a harmonic mean of 14.9."]}, "run_times": {"this_property": ["r²SCAN single point with band energies (10 atoms, 252 k-points, bands at 54 k-points): 20 s on 4 vCPUs (Intel Xeon).", "r²SCAN single point with band energies, 2 runs (10 atoms, 252 k-points): 13 s (bands at 320 k-points) and 16 s (bands at 125 k-points) on 16 vCPUs (AMD EPYC).", "BoltzTraP2, band interpolation and Boltzmann transport, 2 runs (10 atoms): 3 s (5 bands, 54 irreducible k-points) and 3 s (6 bands, 125 irreducible k-points) on 4 vCPUs (Intel Xeon).", "Together these used 9.5 vCPU-minutes."]}}